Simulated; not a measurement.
{"formula": "Mn5CrO12", "space_group": "C2/m", "property": "dielectric response", "method": {"name": "r²SCAN+U+rVV10 (U = 1.7 eV on Mn and 1 eV on Cr) finite displacements for the vibrations and the Born charges, by forces and Berry phases, and HSE06 perturbation theory for the electronic permittivity, at 0 K, in its magnetic order", "program": "dft", "known_error": "In our tests of this method on magnetic insulators in which HSE06 gave a value, most of them with a U, the electronic permittivity was typically 5% from the measured one (12 crystals, whose mean errors reached 10%), and the static one typically 7% (15, many measured at room temperature, whose mean errors reached 21%), but no tested crystal was made of layers or chains."}, "notes": ["Perturbation theory here doesn't take r²SCAN with spin, so the electronic permittivity is HSE06's, on the same structure.", "The indices and the reflectance, at normal incidence, hold well below the gap and above the vibrations, and the polarisability is by Clausius and Mossotti's relation. A single permittivity is a mean over directions, and the single index and the reflectance follow from the mean electronic permittivity. The principal indices are listed lowest first, and the birefringence is their spread.", "Tensors have x along a and y in the plane of a and b, and a Born tensor is that of the atom at its site's listed position, with a row for each direction of the field. An element's sites are numbered in the structure's order.", "The listed frequencies are harmonic, at Γ and transverse, with each degenerate set given once. Stability away from Γ wasn't calculated.", "The remaining notes are on the crystal's structure and ground state.", "In our tests on oxides, the gap in r²SCAN with a U missed measured ones by 0.5 eV on average, and was about as often too wide as too narrow.", "r²SCAN+U+rVV10 can choose the wrong magnetic order, or give one to a crystal that really has none."], "caution": "Some of these results are doubtful; see the notes after them.", "values": {"static_permittivity": 14.8, "electronic_permittivity": 6.45, "ionic_permittivity": 8.39, "refractive_index": 2.54, "principal_refractive_indices": [1.746, 2.856, 2.856], "birefringence": 1.11, "reflectance_below_the_gap": 0.189, "electronic_polarisability_Å3_per_formula_unit": 29.0, "static_permittivity_tensor": [[20.4, 0, 0], [0, 20.4, 0], [0, 0, 3.76]], "electronic_permittivity_tensor": [[8.16, 0, 0], [0, 8.16, 0], [0, 0, 3.05]], "born_charges_e": [{"site": "Mn1", "mean": 4.22, "tensor": [[5.7, 0, 0.01], [0, 5.65, 0], [0, 0, 1.31]]}, {"site": "Mn2", "mean": 4.22, "tensor": [[5.66, 0, -0.01], [0, 5.69, 0], [0, 0, 1.31]]}, {"site": "Mn3", "mean": 4.1, "tensor": [[5.51, 0, 0], [0, 5.5, 0], [0, 0, 1.28]]}, {"site": "Cr", "mean": 5.14, "tensor": [[6.61, 0, 0], [0, 6.62, 0], [0, 0, 2.19]]}, {"site": "O1", "mean": -2.21, "tensor": [[-3.03, 0, -0.07], [0, -2.82, 0], [-0.13, 0, -0.79]]}, {"site": "O2", "mean": -2.12, "tensor": [[-2.86, 0, 0.02], [0, -2.85, 0], [0, 0, -0.65]]}, {"site": "O3", "mean": -2.12, "tensor": [[-2.85, 0, -0.01], [0.01, -2.85, 0.01], [0, 0, -0.65]]}, {"site": "O4", "mean": -2.21, "tensor": [[-2.87, 0.09, 0.03], [0.09, -2.97, -0.06], [0.06, -0.11, -0.79]]}], "infrared_active_frequencies_cm-1": [40, 40, 80, 157, 213, 390, 390, 398, 407, 407, 447, 463, 463, 469, 469, 476, 477, 483, 484, 573, 574, 587, 588, 605, 615, 618, 650], "permittivity_that_each_adds": [0.02, 0.02, 0.0, 0.07, 0.0, 0.08, 0.08, 0.03, 0.0, 0.0, 0.0, 3.26, 3.31, 0.58, 0.63, 0.02, 0.02, 0.06, 0.06, 0.0, 0.0, 0.0, 0.0, 0.14, 0.0, 0.0, 0.0], "other_optical_frequencies_cm-1": [211, 223, 262, 263, 407, 407, 443, 444, 445, 449, 478, 478, 529, 529, 534, 534, 577, 578, 587, 587, 587, 598, 615, 624], "highest_polar_longitudinal_frequency_cm-1": 731}, "structure": {"cell": {"a": 4.967, "b": 8.604, "c": 8.951, "beta": 100.66}, "sites": [["Mn", "2a", 0, 0, 0], ["Mn", "4g", 0, 0.3333, 0], ["Mn", "4h", 0, 0.1667, 0.5], ["Cr", "2d", 0, 0.5, 0.5], ["O", "4i", 0.1293, 0, 0.3927], ["O", "4i", 0.2977, 0, 0.8927], ["O", "8j", 0.2025, 0.1666, 0.1073], ["O", "8j", 0.1317, 0.3325, 0.3927]], "relaxed_in": "r²SCAN+U+rVV10 (U = 1.7 eV on Mn and 1 eV on Cr)", "starting_structure": "a calculated one from the Alexandria database"}, "ground_state": {"method": "r²SCAN+U+rVV10", "program": "dft", "energy_above_hull_meV_per_atom": 104, "magnetic_order": "ferromagnetic"}, "notes_on_the_results": {"notes": ["Light that passes straight through the layers has indices of 2.856 and 2.856, which differ by 0.000.", "For a field straight across the layers the static permittivity is 3.76. Of the 8.39 that the ions add to the mean permittivity, 3.31 comes from the vibration at 463 cm⁻¹ (kinetic energy 64% O and 32% Mn) and 3.26 from that at 463 cm⁻¹ (64% O and 32% Mn). The polar vibrations' mean frequency, weighted by what each adds and taken over inverse squares, is 449 cm⁻¹. That leaves out those under 157 cm⁻¹, which together add only 0.04.", "The lowest optical vibration's kinetic energy is 54% Mn, 36% O and 10% Cr, and the highest one's 64% O and 33% Mn.", "Where the gap without exact exchange is narrow or closed, as it is here, HSE06's electronic permittivity can be far off.", "The structure's symmetry forbids piezoelectricity.", "For comparison, the crystal was relaxed again and calculated wholly in PBEsol, with a U of 2.8 eV on Cr and 3.9 eV on Mn, without dispersion forces. Its volume there is 11.8% larger. Its gap on the k-mesh is then 0.54 eV. That gives a mean electronic permittivity of 7.16 and a static one of 13.9, with the lowest vibration at 16 cm⁻¹. That relaxation, and any run in PBEsol with phonons or Berry phases, count in this record's times, but not in its values."]}, "run_times": {"this_property": ["r²SCAN+U+rVV10 finite-difference Γ-point phonons with their ground state (18 atoms, 245 k-points, spin-polarised): 12 min on 16 vCPUs (AMD EPYC).", "r²SCAN+U+rVV10 single point with Berry-phase polarisation, 31 runs (18 atoms, 320 k-points, spin-polarised): 41 s to 2.8 min each on 16 vCPUs, summing to 51 min.", "HSE06 single point (18 atoms, 45 k-points, spin-polarised): 4.2 min on 16 vCPUs (Intel Xeon).", "HSE06 DFPT permittivity and Born charges with their ground state (18 atoms, 45 k-points, further k-points of its own for the field's response, spin-polarised): 6.0 min on 32 vCPUs (Intel Xeon).", "PBEsol+U single point, 4 runs (18 atoms, spin-polarised): from 10 s to 15 s (both of those: 48 k-points) on 4 vCPUs (AMD EPYC), summing to 47 s.", "PBEsol+U single point (18 atoms, 240 k-points, spin-polarised): 18 s on 16 vCPUs (AMD EPYC).", "PBEsol+U search for the lowest filling of the orbitals, 2 runs (18 atoms, spin-polarised, light settings): 7 s (12 k-points) and 40 s (18 k-points) on 4 vCPUs (AMD EPYC).", "PBEsol+U relaxation, 3 runs (18 atoms, spin-polarised): from 9 s (108 k-points, 2 steps) to 28 s (108 k-points, 10 steps) on 16 vCPUs (AMD EPYC), summing to 58 s.", "PBEsol+U single point with band energies, 3 runs (18 atoms, 245 k-points, spin-polarised): from 21 s (bands at 53 k-points) to 33 s (bands at 207 k-points) on 16 vCPUs (AMD EPYC), summing to 79 s.", "PBEsol+U DFPT Γ-point phonons, permittivity and Born charges with their ground state (18 atoms, 245 k-points, further k-points of its own for the field's response, spin-polarised): 11 min on 16 vCPUs (Intel Xeon).", "Together these used 25 vCPU-hours."]}}